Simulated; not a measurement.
{"pair": "Sn–Hg", "atomic_numbers": [50, 80], "series": ["Short-range repulsion between Sn and another atom", "Short-range repulsion between Hg and another atom"], "about": "The energy of two neutral atoms as they're pushed together, over that of the separate atoms in the same method. It sets how an ion scatters and slows in plasma etching, sputtering and implantation. Each value is that of the lowest electronic state found with the nuclei at rest. A real collision can be too fast to stay in that state, and can eject electrons, and in a solid the neighbours change the last few eV.", "method": "All-electron calculations in PySCF, spin-unrestricted, with scalar relativity (spin-free X2C), Gaussian nuclei, density fitting and no spin–orbit coupling. The basis is Dyall's uncontracted all-electron triple-zeta one, to which we added even-tempered diffuse functions, and d and f functions in its gaps. It has no counterpoise correction. Of the functionals, r²SCAN is the main one, and only ωB97M-V has a term for dispersion.", "search": "At each distance r²SCAN searched the spins and the numbers of filled σ, π, δ and φ orbitals, in the like double-zeta basis, with real orbitals and the symmetry C2v. It moved one electron at a time, tried the neighbouring distances' configurations and orbitals, and tried opposite spins on the two atoms. The other methods ranked up to twelve of its configurations within 2 eV of its lowest, in that basis. Its own lowest few and each of theirs were then run in the triple-zeta basis, where each method gives its lowest. They all start from r²SCAN's orbitals, so they can miss a state that it puts higher or lacks, as where Hartree–Fock would part the two spins further, or slide into another of the same symmetry. No solution's stability was tested, so one may be a saddle point, and too high. For each free atom, up to eight within 2 eV were run in every method. A d-block atom was also run from every high-spin filling of its s and d orbitals, and of their hybrids. Under about 100 eV, Hartree–Fock then made a like search of its own for the pair, and gives the lower of its two results. MP2 and CCSD(T) weren't run on that search's states.", "correlated_methods": "CCSD(T) is unrestricted MP2 in the triple-zeta basis, plus the difference between CCSD(T) and MP2 in the double-zeta one, without its highest empty orbitals. For the pair it's the lowest over the configurations that are lowest in r²SCAN, ωB97M-V or MP2. A run with an amplitude over 0.6 has broken down, and isn't counted, for the pair or for an atom. CCSD(T) also needs the same Hartree–Fock determinant in both bases. So under 100 eV it isn't given where a jump in the difference between their MP2 correlation energies suggests otherwise, as at about 0.2% of points. MP2 and CCSD(T) correlate the outer 26 of the 130 electrons, and are given only at distances where a gap still lies between those and the rest. In MP2 tests of four heavy pairs that freeze shallow shells, that raised the repulsion by up to 4% at 20 to 110 eV, and by up to 16% at a few eV.", "formulas": "ZBL, Kr–C and Molière aren't calculations of this pair. They're the general screened Coulomb formulas that simulators of sputtering and implantation use, with the last two on Firsov's screening length, as in SDTrimSP's manual (Mutzke et al., report IPP 2019-02).", "numerical_checks": "A sample of 89 pairs was searched again, about twice as widely. Atoms with open d shells are the hardest to search, and there is one such atom in 39 of those pairs, and two in 14. Of the sample's 1845 distances, the second search was over 0.05 eV lower at 5 (at worst by 0.08 eV, for Mg–La at 2.2 Å, or 4% of its energy of 2.11 eV), and the first at 4 (at worst by 0.12 eV, for Br–Zr at 2 Å, or 7.1% of its energy of -1.67 eV). At 24 test geometries of 12 pairs, a much finer grid, exact integrals on the same density, and dropping fewer nearly dependent functions each moved r²SCAN's repulsion by at most 0.004 eV, and at most 0.7%.", "lab_check": "This sort of pair hasn't been checked against measurements, which we have only for pairs of noble gases. Pairs of noble gases missed our check against 26 curves of 14 pairs, which were fitted to the scattering of fast beams between 1954 and 1974, and mostly come from one review (Leonas, Sov. Phys. Usp. 15, 266 (1973)). At the middles of those curves, from 0.4 to 78 eV, r²SCAN's closest approach is off by a mean 5.4% (the mark was 5%, the signed mean is +3.7% and the worst 13%), CCSD(T)'s by 5.4% and the ZBL formula's by 9.7%. In its changes between pairs, of a mean 0.61 Å, r²SCAN is off by 21% (the mark was a third), with the right sign in 219 of the 222 over 0.1 Å.", "free_atoms_in_r²SCAN": {"Sn": {"spin": 2, "highest_filled_level_eV": -4.41}, "Hg": {"spin": 0, "highest_filled_level_eV": -7.01}}, "energies_eV": [{"distance_Å": 0.4, "r²SCAN": 8680.3, "LDA": 8657.7, "PBE0": 8674.4, "ωB97M-V": 8679.1, "Hartree–Fock": 8690.0, "ZBL": 9526.3, "Kr–C": 8243.9, "Molière": 10018.3}, {"distance_Å": 0.45, "r²SCAN": 6062.8, "LDA": 6044.0, "PBE0": 6058.5, "ωB97M-V": 6062.3, "Hartree–Fock": 6072.7, "ZBL": 6704.8, "Kr–C": 5725.5, "Molière": 7226.9}, {"distance_Å": 0.5, "r²SCAN": 4385.8, "LDA": 4369.5, "PBE0": 4382.6, "ωB97M-V": 4386.0, "Hartree–Fock": 4396.9, "ZBL": 4827.6, "Kr–C": 4067.2, "Molière": 5291.4}, {"distance_Å": 0.6, "r²SCAN": 2463.6, "LDA": 2451.0, "PBE0": 2461.9, "ωB97M-V": 2464.9, "Hartree–Fock": 2475.3, "ZBL": 2638.5, "Kr–C": 2164.6, "Molière": 2928.4}, {"distance_Å": 0.7, "r²SCAN": 1426.8, "LDA": 1416.5, "PBE0": 1425.6, "ωB97M-V": 1428.1, "Hartree–Fock": 1438.3, "ZBL": 1520.4, "Kr–C": 1214.8, "Molière": 1669.8}, {"distance_Å": 0.8, "r²SCAN": 849.9, "LDA": 842.3, "PBE0": 849.3, "ωB97M-V": 851.1, "Hartree–Fock": 859.2, "ZBL": 911.5, "Kr–C": 707.7, "Molière": 972.5}, {"distance_Å": 0.9, "r²SCAN": 526.6, "LDA": 520.7, "PBE0": 526.3, "ωB97M-V": 527.6, "Hartree–Fock": 533.7, "MP2": 529.2, "CCSD(T)": 530.5, "ZBL": 564.1, "Kr–C": 423.5, "Molière": 575.5}, {"distance_Å": 1.0, "r²SCAN": 336.3, "LDA": 331.5, "PBE0": 336.1, "ωB97M-V": 337.0, "Hartree–Fock": 342.0, "MP2": 338.0, "CCSD(T)": 339.2, "ZBL": 358.7, "Kr–C": 258.4, "Molière": 344.8}, {"distance_Å": 1.1, "r²SCAN": 219.3, "LDA": 215.3, "PBE0": 219.2, "ωB97M-V": 220.0, "Hartree–Fock": 224.5, "MP2": 220.3, "CCSD(T)": 221.5, "ZBL": 233.5, "Kr–C": 160.0, "Molière": 208.7}, {"distance_Å": 1.2, "r²SCAN": 143.7, "LDA": 140.6, "PBE0": 143.7, "ωB97M-V": 144.4, "Hartree–Fock": 147.8, "MP2": 144.1, "CCSD(T)": 145.2, "ZBL": 155.3, "Kr–C": 100.1, "Molière": 127.3}, {"distance_Å": 1.3, "r²SCAN": 93.39, "LDA": 90.92, "PBE0": 93.5, "ωB97M-V": 94.04, "Hartree–Fock": 96.62, "MP2": 93.33, "CCSD(T)": 94.3, "ZBL": 105.3, "Kr–C": 63.22, "Molière": 78.26}, {"distance_Å": 1.4, "r²SCAN": 60.48, "LDA": 58.52, "PBE0": 60.68, "ωB97M-V": 61.09, "Hartree–Fock": 63.15, "MP2": 60.24, "CCSD(T)": 61.11, "ZBL": 72.62, "Kr–C": 40.2, "Molière": 48.38}, {"distance_Å": 1.5, "r²SCAN": 39.21, "LDA": 37.6, "PBE0": 39.46, "ωB97M-V": 39.79, "Hartree–Fock": 41.53, "MP2": 38.91, "CCSD(T)": 39.7, "ZBL": 50.89, "Kr–C": 25.71, "Molière": 30.06}, {"distance_Å": 1.6, "r²SCAN": 25.35, "LDA": 24.0, "PBE0": 25.63, "ωB97M-V": 25.91, "Hartree–Fock": 27.46, "MP2": 25.08, "CCSD(T)": 25.78, "ZBL": 36.17, "Kr–C": 16.52, "Molière": 18.76}, {"distance_Å": 1.8, "r²SCAN": 10.3, "LDA": 9.304, "PBE0": 10.6, "ωB97M-V": 10.81, "Hartree–Fock": 12.1, "MP2": 10.14, "CCSD(T)": 10.68, "ZBL": 18.94, "Kr–C": 6.904, "Molière": 7.392}, {"distance_Å": 2.0, "r²SCAN": 3.777, "LDA": 3.011, "PBE0": 4.047, "ωB97M-V": 4.227, "Hartree–Fock": 5.32, "MP2": 3.728, "CCSD(T)": 4.144, "ZBL": 10.3, "Kr–C": 2.923, "Molière": 2.949}, {"distance_Å": 2.2, "r²SCAN": 0.984, "LDA": 0.385, "PBE0": 1.212, "ωB97M-V": 1.371, "Hartree–Fock": 2.279, "MP2": 1.002, "CCSD(T)": 1.324, "ZBL": 5.765, "Kr–C": 1.25, "Molière": 1.188}, {"distance_Å": 2.4, "r²SCAN": -0.145, "LDA": -0.619, "PBE0": 0.039, "ωB97M-V": 0.18, "Hartree–Fock": 0.91, "MP2": -0.067, "CCSD(T)": 0.154, "ZBL": 3.295, "Kr–C": 0.539, "Molière": 0.483}, {"distance_Å": 2.6, "r²SCAN": -0.528, "LDA": -0.907, "PBE0": -0.386, "ωB97M-V": -0.268, "Hartree–Fock": 0.307, "MP2": -0.414, "CCSD(T)": -0.268, "ZBL": 1.913, "Kr–C": 0.234, "Molière": 0.197}], "closest_approach": {"about": "The turning point of a head-on collision with that energy in the centre-of-mass frame, by interpolating each method's energies.", "values": [{"energy_eV": 1, "distance_Å": {"r²SCAN": 2.198, "LDA": 2.133, "PBE0": 2.225, "ωB97M-V": 2.245, "Hartree–Fock": 2.381, "MP2": 2.2, "CCSD(T)": 2.239, "ZBL": 2.844, "Kr–C": 2.253, "Molière": 2.238}, "formulas'_errors_in_%_of_r²SCAN's_distance": {"ZBL": 29.4, "Kr–C": 2.5, "Molière": 1.8}, "of_the_methods_but_Hartree–Fock": {"spread_in_%_of_r²SCAN's_distance": 5.1, "against_ZBL": "all stop the atoms closer together"}}, {"energy_eV": 3, "distance_Å": {"r²SCAN": 2.041, "LDA": 2.001, "PBE0": 2.056, "ωB97M-V": 2.066, "Hartree–Fock": 2.136, "MP2": 2.039, "CCSD(T)": 2.062, "ZBL": 2.434, "Kr–C": 1.994, "Molière": 1.996}, "formulas'_errors_in_%_of_r²SCAN's_distance": {"ZBL": 19.3, "Kr–C": -2.3, "Molière": -2.2}, "of_the_methods_but_Hartree–Fock": {"spread_in_%_of_r²SCAN's_distance": 3.2, "against_ZBL": "all stop the atoms closer together"}}, {"energy_eV": 10, "distance_Å": {"r²SCAN": 1.806, "LDA": 1.785, "PBE0": 1.813, "ωB97M-V": 1.817, "Hartree–Fock": 1.847, "MP2": 1.803, "CCSD(T)": 1.815, "ZBL": 2.01, "Kr–C": 1.715, "Molière": 1.735}, "formulas'_errors_in_%_of_r²SCAN's_distance": {"ZBL": 11.3, "Kr–C": -5.1, "Molière": -4.0}, "of_the_methods_but_Hartree–Fock": {"spread_in_%_of_r²SCAN's_distance": 1.8, "against_ZBL": "all stop the atoms closer together"}}, {"energy_eV": 30, "distance_Å": {"r²SCAN": 1.562, "LDA": 1.551, "PBE0": 1.564, "ωB97M-V": 1.566, "Hartree–Fock": 1.579, "MP2": 1.559, "CCSD(T)": 1.565, "ZBL": 1.656, "Kr–C": 1.465, "Molière": 1.5}, "formulas'_errors_in_%_of_r²SCAN's_distance": {"ZBL": 6.1, "Kr–C": -6.2, "Molière": -3.9}, "of_the_methods_but_Hartree–Fock": {"spread_in_%_of_r²SCAN's_distance": 1.0, "against_ZBL": "all stop the atoms closer together"}}, {"energy_eV": 100, "distance_Å": {"r²SCAN": 1.284, "LDA": 1.278, "PBE0": 1.284, "ωB97M-V": 1.286, "Hartree–Fock": 1.292, "MP2": 1.284, "CCSD(T)": 1.286, "ZBL": 1.314, "Kr–C": 1.2, "Molière": 1.249}, "formulas'_errors_in_%_of_r²SCAN's_distance": {"ZBL": 2.3, "Kr–C": -6.5, "Molière": -2.7}, "of_the_methods_but_Hartree–Fock": {"spread_in_%_of_r²SCAN's_distance": 0.6, "against_ZBL": "all stop the atoms closer together"}}, {"energy_eV": 300, "distance_Å": {"r²SCAN": 1.026, "LDA": 1.023, "PBE0": 1.026, "ωB97M-V": 1.027, "Hartree–Fock": 1.031, "MP2": 1.028, "CCSD(T)": 1.028, "ZBL": 1.041, "Kr–C": 0.969, "Molière": 1.028}, "formulas'_errors_in_%_of_r²SCAN's_distance": {"ZBL": 1.4, "Kr–C": -5.5, "Molière": 0.1}, "of_the_methods_but_Hartree–Fock": {"spread_in_%_of_r²SCAN's_distance": 0.5, "against_ZBL": "all stop the atoms closer together"}}, {"energy_eV": 1000, "distance_Å": {"r²SCAN": 0.768, "LDA": 0.766, "PBE0": 0.768, "ωB97M-V": 0.768, "Hartree–Fock": 0.77, "ZBL": 0.781, "Kr–C": 0.735, "Molière": 0.795}, "formulas'_errors_in_%_of_r²SCAN's_distance": {"ZBL": 1.8, "Kr–C": -4.2, "Molière": 3.5}, "of_the_methods_but_Hartree–Fock": {"spread_in_%_of_r²SCAN's_distance": 0.2, "against_ZBL": "all stop the atoms closer together"}}, {"energy_eV": 3000, "distance_Å": {"r²SCAN": 0.565, "LDA": 0.564, "PBE0": 0.565, "ωB97M-V": 0.565, "Hartree–Fock": 0.565, "ZBL": 0.578, "Kr–C": 0.547, "Molière": 0.596}, "formulas'_errors_in_%_of_r²SCAN's_distance": {"ZBL": 2.3, "Kr–C": -3.1, "Molière": 5.5}, "of_the_methods_but_Hartree–Fock": {"spread_in_%_of_r²SCAN's_distance": 0.2, "against_ZBL": "all stop the atoms closer together"}}]}, "momentum_transfer_cross_section": {"about": "The classical scattering integral of 1 − cos θ over the impact area, at that energy in the centre-of-mass frame, by our own quadrature. A calculated curve counts only where it's positive, so the pair's attraction is left out. The nuclear stopping is the energy that the moving atom loses to one at rest, integrated over the impact area, and so is that area times half its loss in a head-on collision. It's for the elements' mean masses, and leaves out electronic stopping.", "values": [{"energy_eV": 100, "area_Å²": {"r²SCAN": 5.85, "LDA": 5.8, "PBE0": 5.86, "ωB97M-V": 5.87, "Hartree–Fock": 5.91, "MP2": 5.85, "CCSD(T)": 5.87, "ZBL": 6.21, "Kr–C": 5.09, "Molière": 5.46}, "formulas'_errors_in_%_of_r²SCAN's_area": {"ZBL": 6.1, "Kr–C": -13.0, "Molière": -6.8}, "nuclear_stopping": {"Sn on Hg": {"energy_in_the_laboratory_eV": 159, "eV_Å²": {"r²SCAN": 435.0, "ZBL": 462.0}}, "Hg on Sn": {"energy_in_the_laboratory_eV": 269, "eV_Å²": {"r²SCAN": 735.0, "ZBL": 780.0}}}}, {"energy_eV": 300, "area_Å²": {"r²SCAN": 3.88, "LDA": 3.85, "PBE0": 3.87, "ωB97M-V": 3.88, "Hartree–Fock": 3.91, "MP2": 3.88, "CCSD(T)": 3.89, "ZBL": 3.96, "Kr–C": 3.41, "Molière": 3.77}, "formulas'_errors_in_%_of_r²SCAN's_area": {"ZBL": 2.3, "Kr–C": -12.1, "Molière": -2.7}, "nuclear_stopping": {"Sn on Hg": {"energy_in_the_laboratory_eV": 478, "eV_Å²": {"r²SCAN": 865.0, "ZBL": 884.0}}, "Hg on Sn": {"energy_in_the_laboratory_eV": 807, "eV_Å²": {"r²SCAN": 1460.0, "ZBL": 1490.0}}}}, {"energy_eV": 1000, "area_Å²": {"r²SCAN": 2.23, "LDA": 2.22, "PBE0": 2.23, "ωB97M-V": 2.23, "Hartree–Fock": 2.24, "ZBL": 2.29, "Kr–C": 2.03, "Molière": 2.34}, "formulas'_errors_in_%_of_r²SCAN's_area": {"ZBL": 2.9, "Kr–C": -9.2, "Molière": 4.7}, "nuclear_stopping": {"Sn on Hg": {"energy_in_the_laboratory_eV": 1592, "eV_Å²": {"r²SCAN": 1660.0, "ZBL": 1710.0}}, "Hg on Sn": {"energy_in_the_laboratory_eV": 2690, "eV_Å²": {"r²SCAN": 2800.0, "ZBL": 2880.0}}}}, {"energy_eV": 3000, "area_Å²": {"r²SCAN": 1.25, "LDA": 1.25, "PBE0": 1.25, "ωB97M-V": 1.25, "Hartree–Fock": 1.26, "ZBL": 1.3, "Kr–C": 1.16, "Molière": 1.37}, "formulas'_errors_in_%_of_r²SCAN's_area": {"ZBL": 3.6, "Kr–C": -7.4, "Molière": 9.6}, "nuclear_stopping": {"Sn on Hg": {"energy_in_the_laboratory_eV": 4775, "eV_Å²": {"r²SCAN": 2800.0, "ZBL": 2900.0}}, "Hg on Sn": {"energy_in_the_laboratory_eV": 8069, "eV_Å²": {"r²SCAN": 4730.0, "ZBL": 4900.0}}}}]}, "electronic_states": {"about": "In r²SCAN. The screening is the energy as a share of the bare nuclei's repulsion. The spin is the excess of electrons with one spin over those with the other, or 2S. Where S² is well over S(S + 1), the determinant mixes several spin states, and its spin needn't be the true ground state's. Other methods' spins are given where their lowest configuration's differs. A dipole is positive if the second atom's end is. The next configuration's energy is over the lowest's, and is given only where one that was run lies within 1 eV. It has to differ in its numbers of σ, π, δ or φ electrons, or of doubly filled orbitals.", "values": [{"distance_Å": 0.4, "screening": 0.0603, "electrons": "45 σ, 53 π, 24 δ, 8 φ", "spin": 2, "S²": 2.01, "highest_filled_level_eV": -3.09, "dipole_D": -1.05, "spin_in_other_methods": {"LDA": 0, "PBE0": 0, "ωB97M-V": 0, "Hartree–Fock": 0}, "next_configuration_eV": 0.05, "starts_tried": 13}, {"distance_Å": 0.45, "screening": 0.0474, "electrons": "46 σ, 52 π, 24 δ, 8 φ", "spin": 0, "S²": 0.0, "highest_filled_level_eV": -5.53, "dipole_D": 2.86, "starts_tried": 7}, {"distance_Å": 0.5, "screening": 0.0381, "electrons": "46 σ, 52 π, 24 δ, 8 φ", "spin": 0, "S²": 0.0, "highest_filled_level_eV": -6.38, "dipole_D": 2.53, "starts_tried": 9}, {"distance_Å": 0.6, "screening": 0.0257, "electrons": "46 σ, 53 π, 24 δ, 7 φ", "spin": 2, "S²": 2.01, "highest_filled_level_eV": -2.6, "dipole_D": -0.3, "spin_in_other_methods": {"Hartree–Fock": 4}, "next_configuration_eV": 0.41, "starts_tried": 26}, {"distance_Å": 0.7, "screening": 0.0173, "electrons": "46 σ, 56 π, 24 δ, 4 φ", "spin": 0, "S²": 0.0, "highest_filled_level_eV": -4.02, "dipole_D": -1.33, "starts_tried": 12}, {"distance_Å": 0.8, "screening": 0.0118, "electrons": "46 σ, 56 π, 24 δ, 4 φ", "spin": 0, "S²": 0.0, "highest_filled_level_eV": -5.23, "dipole_D": -1.75, "starts_tried": 7}, {"distance_Å": 0.9, "screening": 0.00823, "electrons": "46 σ, 56 π, 24 δ, 4 φ", "spin": 0, "S²": 0.0, "highest_filled_level_eV": -6.93, "dipole_D": -1.32, "starts_tried": 5}, {"distance_Å": 1.0, "screening": 0.00584, "electrons": "46 σ, 56 π, 24 δ, 4 φ", "spin": 0, "S²": 0.0, "highest_filled_level_eV": -7.01, "dipole_D": -0.41, "starts_tried": 6}, {"distance_Å": 1.1, "screening": 0.00419, "electrons": "46 σ, 56 π, 24 δ, 4 φ", "spin": 0, "S²": 0.0, "highest_filled_level_eV": -6.12, "dipole_D": 0.35, "starts_tried": 8}, {"distance_Å": 1.2, "screening": 0.00299, "electrons": "47 σ, 55 π, 24 δ, 4 φ", "spin": 2, "S²": 2.01, "highest_filled_level_eV": -5.29, "dipole_D": -0.61, "next_configuration_eV": 0.88, "starts_tried": 11}, {"distance_Å": 1.3, "screening": 0.00211, "electrons": "48 σ, 54 π, 24 δ, 4 φ", "spin": 2, "S²": 2.01, "highest_filled_level_eV": -5.28, "dipole_D": -0.56, "next_configuration_eV": 0.49, "starts_tried": 11}, {"distance_Å": 1.4, "screening": 0.00147, "electrons": "48 σ, 54 π, 24 δ, 4 φ", "spin": 2, "S²": 2.01, "highest_filled_level_eV": -5.75, "dipole_D": -0.11, "starts_tried": 10}, {"distance_Å": 1.5, "screening": 0.00102, "electrons": "48 σ, 54 π, 24 δ, 4 φ", "spin": 2, "S²": 2.01, "highest_filled_level_eV": -5.45, "dipole_D": 0.21, "starts_tried": 12}, {"distance_Å": 1.6, "screening": 0.000704, "electrons": "48 σ, 54 π, 24 δ, 4 φ", "spin": 2, "S²": 2.01, "highest_filled_level_eV": -5.25, "dipole_D": 0.45, "starts_tried": 12}, {"distance_Å": 1.8, "screening": 0.000322, "electrons": "48 σ, 54 π, 24 δ, 4 φ", "spin": 2, "S²": 2.01, "highest_filled_level_eV": -4.97, "dipole_D": 0.79, "next_configuration_eV": 0.96, "starts_tried": 12}, {"distance_Å": 2.0, "screening": 0.000131, "electrons": "48 σ, 54 π, 24 δ, 4 φ", "spin": 2, "S²": 2.01, "highest_filled_level_eV": -4.78, "dipole_D": 1.03, "next_configuration_eV": 0.95, "starts_tried": 12}, {"distance_Å": 2.2, "screening": 3.76e-05, "electrons": "48 σ, 54 π, 24 δ, 4 φ", "spin": 2, "S²": 2.01, "highest_filled_level_eV": -4.63, "dipole_D": 1.2, "next_configuration_eV": 0.96, "starts_tried": 12}, {"distance_Å": 2.4, "screening": -6.02e-06, "electrons": "48 σ, 54 π, 24 δ, 4 φ", "spin": 2, "S²": 2.01, "highest_filled_level_eV": -4.51, "dipole_D": 1.34, "next_configuration_eV": 0.99, "starts_tried": 12}, {"distance_Å": 2.6, "screening": -2.39e-05, "electrons": "48 σ, 54 π, 24 δ, 4 φ", "spin": 2, "S²": 2.01, "highest_filled_level_eV": -4.41, "dipole_D": 1.42, "next_configuration_eV": 0.78, "starts_tried": 12}]}, "convergence_with_the_basis": [{"distance_Å": 0.6, "r²SCAN_eV": {"double_zeta": 2499.1, "triple_zeta": 2463.6, "quadruple_zeta": 2451.1}, "triple_over_quadruple_in_%": 0.5}, {"distance_Å": 1.0, "r²SCAN_eV": {"double_zeta": 342.9, "triple_zeta": 336.3, "quadruple_zeta": 334.3}, "triple_over_quadruple_in_%": 0.6}, {"distance_Å": 1.6, "r²SCAN_eV": {"double_zeta": 25.84, "triple_zeta": 25.35, "quadruple_zeta": 25.23}, "triple_over_quadruple_in_%": 0.5}, {"distance_Å": 2.0, "r²SCAN_eV": {"double_zeta": 3.963, "triple_zeta": 3.777, "quadruple_zeta": 3.74}, "triple_over_quadruple_in_%": 1.0}], "against_VASP": {"about": "How close VASP's PAW files can come. These are other runs than those above: r²SCAN without spin and with Fermi smearing of 0.3 eV, for the pair and its atoms, so that both codes treat spin and occupations alike. The values are free energies. VASP had its PBE-made files, a cubic box of 11 Å and the stated cutoff. Its error is against PySCF with all electrons, and includes those of its frozen cores, its overlapping spheres, its cutoff and its box, and that of PySCF's basis. The box's reached 3.5% in tests with Cs, at 3 eV. VASP's error is given as a percentage only where the all-electron repulsion is over 3 eV. A null is a run that didn't converge or finish, as VASP's may not where its spheres overlap far.", "values": [{"distance_Å": 1.1, "all_electrons_eV": 219.3, "VASP_eV": {"Sn and Hg at 400 eV": 77.0, "Sn_d and Hg at 400 eV": 144.1, "Sn_sv_GW and Hg_sv_GW at 900 eV": 224.6}, "error_in_%": {"Sn and Hg at 400 eV": -64.9, "Sn_d and Hg at 400 eV": -34.3, "Sn_sv_GW and Hg_sv_GW at 900 eV": 2.4}}, {"distance_Å": 1.2, "all_electrons_eV": 143.6, "VASP_eV": {"Sn and Hg at 400 eV": 56.05, "Sn_d and Hg at 400 eV": 98.41, "Sn_sv_GW and Hg_sv_GW at 900 eV": 144.9}, "error_in_%": {"Sn and Hg at 400 eV": -61.0, "Sn_d and Hg at 400 eV": -31.5, "Sn_sv_GW and Hg_sv_GW at 900 eV": 0.9}}, {"distance_Å": 1.3, "all_electrons_eV": 93.41, "VASP_eV": {"Sn and Hg at 400 eV": 41.05, "Sn_d and Hg at 400 eV": 67.98, "Sn_sv_GW and Hg_sv_GW at 900 eV": 94.22}, "error_in_%": {"Sn and Hg at 400 eV": -56.1, "Sn_d and Hg at 400 eV": -27.2, "Sn_sv_GW and Hg_sv_GW at 900 eV": 0.9}}, {"distance_Å": 1.4, "all_electrons_eV": 60.63, "VASP_eV": {"Sn and Hg at 400 eV": 30.16, "Sn_d and Hg at 400 eV": 47.25, "Sn_sv_GW and Hg_sv_GW at 900 eV": 61.28}, "error_in_%": {"Sn and Hg at 400 eV": -50.3, "Sn_d and Hg at 400 eV": -22.1, "Sn_sv_GW and Hg_sv_GW at 900 eV": 1.1}}, {"distance_Å": 1.5, "all_electrons_eV": 39.34, "VASP_eV": {"Sn and Hg at 400 eV": 22.11, "Sn_d and Hg at 400 eV": 32.78, "Sn_sv_GW and Hg_sv_GW at 900 eV": 39.68}, "error_in_%": {"Sn and Hg at 400 eV": -43.8, "Sn_d and Hg at 400 eV": -16.7, "Sn_sv_GW and Hg_sv_GW at 900 eV": 0.8}}, {"distance_Å": 1.6, "all_electrons_eV": 25.47, "VASP_eV": {"Sn and Hg at 400 eV": 16.05, "Sn_d and Hg at 400 eV": 22.54, "Sn_sv_GW and Hg_sv_GW at 900 eV": 25.6}, "error_in_%": {"Sn and Hg at 400 eV": -37.0, "Sn_d and Hg at 400 eV": -11.5, "Sn_sv_GW and Hg_sv_GW at 900 eV": 0.5}}, {"distance_Å": 1.8, "all_electrons_eV": 10.39, "VASP_eV": {"Sn and Hg at 400 eV": 7.964, "Sn_d and Hg at 400 eV": 10.15, "Sn_sv_GW and Hg_sv_GW at 900 eV": 10.43}, "error_in_%": {"Sn and Hg at 400 eV": -23.3, "Sn_d and Hg at 400 eV": -2.3, "Sn_sv_GW and Hg_sv_GW at 900 eV": 0.4}}, {"distance_Å": 2.0, "all_electrons_eV": 3.857, "VASP_eV": {"Sn and Hg at 400 eV": 3.427, "Sn_d and Hg at 400 eV": 4.016, "Sn_sv_GW and Hg_sv_GW at 900 eV": 3.873}, "error_in_%": {"Sn and Hg at 400 eV": -11.1, "Sn_d and Hg at 400 eV": 4.1, "Sn_sv_GW and Hg_sv_GW at 900 eV": 0.4}}, {"distance_Å": 2.2, "all_electrons_eV": 1.072, "VASP_eV": {"Sn and Hg at 400 eV": 1.053, "Sn_d and Hg at 400 eV": 1.166, "Sn_sv_GW and Hg_sv_GW at 900 eV": 1.081}}, {"distance_Å": 2.4, "all_electrons_eV": -0.052, "VASP_eV": {"Sn and Hg at 400 eV": -0.035, "Sn_d and Hg at 400 eV": -0.006, "Sn_sv_GW and Hg_sv_GW at 900 eV": -0.042}}]}, "run_times": ["a free atom's levels in PySCF, in r²SCAN and then Hartree–Fock, to choose its frozen core, 2 runs (1 atoms): 8 to 9 s each on 16 vCPUs (AMD EPYC).", "all-electron runs of a free atom in PySCF: a search of its configurations in r²SCAN, and then LDA, PBE0, ωB97M-V, Hartree–Fock, MP2 and CCSD(T), 2 runs (1 atoms): 31 to 48 s each on 16 vCPUs (AMD EPYC, Intel Xeon).", "all-electron runs of the pair at each distance in PySCF: a search of its configurations in r²SCAN, and then LDA, PBE0, ωB97M-V, Hartree–Fock, MP2 and CCSD(T) (2 atoms): 5,235 s on 32 vCPUs (AMD EPYC).", "a search of the pair's configurations, in all-electron Hartree–Fock in PySCF (2 atoms): 2,482 s on 32 vCPUs (AMD EPYC).", "all-electron r²SCAN single points without spin in PySCF, of the pair and its atoms (2 atoms): 369 s on 16 vCPUs (AMD EPYC)."]}